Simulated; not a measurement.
{"formula": "CuAl0.9Sc0.1O2", "space_group": "R-3m", "property": "random alloy", "of": {"alloy": "CuAl1-xScxO2", "x": 0.1}, "method": {"name": "r²SCAN on a special quasirandom cell of 120 atoms, at 0 K and without the entropy of mixing; the gap is HSE06's without spin–orbit coupling, self-consistent on one k-point, plus what a dense mesh adds in the end members, and with degenerate band edges averaged", "program": "The DFT code, and icet 4.0 for the arrangement", "known_error": "In our tests on 80 compounds of Cu or Ag, HSE06 missed the measured gap by 0.35 eV on average, and was usually too narrow."}, "notes": ["A point with no name holds a band edge of an end member, and in the alloy may lie on a valley's slope.", "In our tests two codes' mixing energies differed by up to 1.3 meV per atom, which here would be 0.06 eV in the interaction parameter.", "The cell holds only 3 Sc atoms, so it is a rough stand-in for a random alloy, above all for the bowing.", "The distances are means over each shared site's 6 nearest atoms.", "Our list of phases has no other structure of this formula, so none was compared.", "r²SCAN binds monovalent Cu in oxides too weakly against divalent Cu and the metal, by about 0.1 eV for each Cu atom in our test against measurement. So it makes Cu₂O unstable against CuO and Cu, though the real one is stable.", "Coordinates of k are in the reciprocal axes of the conventional cell."], "structure": {"cell": {"a": 2.883, "c": 16.945}, "sites": [["Cu", "3a", 0, 0, 0], [{"Al": 0.9, "Sc": 0.1}, "3b", 0, 0, 0.5], ["O", "6c", 0, 0, 0.1095]], "relaxed_in": "r²SCAN", "starting_structure": "one between the relaxed CuAlO2 and CuScO2, both begun in the structure of CuAlO2, which is a calculated one from the Materials Project"}, "values": {"band_gap_eV": 3.52, "band_gap_with_spin_orbit_eV": 3.51, "gap_type": "indirect", "valence_top_at": "near k = (0.32, 0.33, 0.34)", "conduction_bottom_at": "Γ", "least_direct_gap_eV": 3.8, "gaps_to_the_conduction_edge_at_other_points_eV": {"zone-boundary point k = (0.5, 0, 0.5)": 3.67, "near k = (0.46, 0, 1.02)": 3.79}, "bowing_at_this_x_eV": 0.64, "end_members_gaps_in_this_structure_eV": {"CuAlO2": 3.5, "CuScO2": 3.6}, "mixing_energy_meV_per_atom": 17.7, "interaction_parameter_eV_per_shared_site": 0.789, "formation_energy_eV_per_atom": -2.3, "density_g_per_cm3": 5.08, "volume_Å3_per_atom": 10.17, "volume_above_vegards_law_percent": 0.0, "mean_nearest_neighbour_distances_Å": {"Al–O": 1.91, "Sc–O": 2.07}}, "ground_state": {"method": "r²SCAN", "program": "dft", "energy_above_hull_meV_per_atom": 18}, "notes_on_the_results": {"notes": ["The bowing is of the gap from near k = (0.32, 0.33, 0.34) to Γ, which is 3.52 eV in CuAlO2 and 4.08 in CuScO2.", "The structure is the supercell's average, in CuAlO2's symmetry, and the atoms lie up to 0.21 Å from its sites. A learned potential took the relaxation's first steps, and DFT finished it.", "The formation energy is relative to fcc Cu, fcc Al, hcp Sc (ferromagnetic in r²SCAN, unlike the real metal; the moments lower it by about 40 meV per atom) and O₂ molecules."]}, "run_times": {"this_property": ["r²SCAN single point, 7 runs (4 atoms): from 5 s (1,323 k-points) to 7 s (864 k-points) on 4 vCPUs, summing to 43 s.", "r²SCAN relaxation, 4 runs (4 atoms): from 5 s (256 k-points, 6 steps) to 6 s (100 k-points, 6 steps) on 4 vCPUs, summing to 22 s.", "r²SCAN relaxation (120 atoms, 2×2×2 k-mesh, 4 steps): 83 s on 16 vCPUs (AMD EPYC).", "r²SCAN single point with band energies, 7 runs (4 atoms): from 4 s (196 k-points, bands at 12 k-points) to 5 s (30 k-points, bands at 8 k-points) on 4 vCPUs, summing to 33 s.", "r²SCAN single point with band energies (120 atoms, 1 k-point, bands at 28 k-points): 2.5 min on 16 vCPUs (AMD EPYC).", "The learned potential PET-MAD, first guess at the structure, which DFT may not use (4 atoms): 17 s on 4 vCPUs (Intel Xeon).", "The learned potential PET-MAD, relaxations of the shaken end members, with the choice of their supercell (120 atoms): 64 s on 4 vCPUs (AMD EPYC).", "HSE06 single point with band energies, 4 runs (4 atoms, bands at 8 k-points): from 7 s (30 k-points) to 11 s (256 k-points) on 16 vCPUs (AMD EPYC), summing to 35 s.", "icet and the learned potential PET-MAD, search for a special quasirandom structure, and its relaxation to start DFT from (120 atoms): 55 s on 4 vCPUs (AMD EPYC).", "r²SCAN+SOC single point with band energies, 2 runs (4 atoms, 30 k-points, bands at 8 k-points): 6 to 7 s each on 4 vCPUs (AMD EPYC).", "HSE06 single point with unfolded bands (120 atoms, 1 k-point, bands at 7 k-points): 51 min on 16 vCPUs (AMD EPYC).", "Together these used 15 vCPU-hours.", "Its runs, timed or not, include those on its pure end members."]}}